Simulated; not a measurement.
{"formula": "PbMgO3", "space_group": "R3c", "property": "electric field gradients and quadrupole couplings", "method": {"name": "r²SCAN", "program": "our DFT code", "known_error": "In our tests on 74 crystals, 83 quadrupole couplings of various elements lay typically 10% from the measured ones, and within 25% four times in five, though small ones can be far off."}, "notes": ["The gradients are for atoms at rest. Vzz is the tensor's principal value of largest size. A coupling is the size of eQVzz/h, for the isotope's tabulated quadrupole moment Q (Stone, IAEA, INDC(NDS)-0833, 2021).", "Spin–orbit coupling is left out, which can move the gradients at and beside Pb. In our tests it moved some heavy elements' by next to nothing, and Bi's in Bi₂Se₃ by over half.", "We haven't compared a gradient at Pb with measurement, so the known error doesn't cover it.", "The remaining notes are on the crystal's structure and ground state.", "The gap in r²SCAN is typically 20 to 30% too narrow, by our tests."], "caution": "The crystal's structure or ground state is in some doubt; see the notes after the results.", "values": {"sites": {"Pb": {"Vzz_1e21_V_per_m2": 13.8, "asymmetry": 0.0}, "Mg": {"Vzz_1e21_V_per_m2": 0.42, "asymmetry": 0.0, "Vzz_axis": "along c", "isotope": "25Mg", "quadrupole_coupling_size_MHz": 2.04, "highest_NQR_line_MHz": 0.612}, "O": {"Vzz_1e21_V_per_m2": 9.1, "asymmetry": 0.46, "isotope": "17O", "quadrupole_coupling_size_MHz": 5.63, "highest_NQR_line_MHz": 1.63}}}, "structure": {"cell": {"a": 5.397, "c": 14.343}, "sites": [["Pb", "6a", 0, 0, 0], ["Mg", "6a", 0, 0, 0.2129], ["O", "18b", 0.0463, 0.3593, 0.2786]], "relaxed_in": "r²SCAN", "starting_structure": "a calculated one, made by putting other elements into a structure from the Materials Project or the Crystallography Open Database and relaxing it with the learned potential PET-OMat"}, "ground_state": {"method": "r²SCAN", "program": "our DFT code", "energy_above_hull_meV_per_atom": 0, "magnetic_order": "none"}, "notes_on_the_results": {"notes": ["The remaining notes are on the crystal's structure and ground state.", "Only estimates put some other structures of this formula higher, so one may still be lower. They rest partly on a stored DFT result in VASP's r²SCAN, shifted by a fit to the scale of our DFT code's r²SCAN, and partly on structures that a learned potential relaxed, and DFT didn't."]}, "run_times": {"this_property": ["Our DFT code, r²SCAN single point with electric field gradients (10 atoms, 7×7×7 k-mesh): 6 s on 4 vCPUs (AMD EPYC)."]}}